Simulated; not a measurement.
{"formula": "CaGa2O4", "space_group": "Ama2", "property": "elastic stiffness", "method": {"name": "r²SCAN, from the stresses under small strains with the atoms relaxed, at 0 K", "program": "dft", "known_error": "In our tests of r²SCAN on semiconductors and insulators without moments, the bulk modulus was typically 6% from the measured one (167 crystals), and the shear modulus 4%, mostly too high (57)."}, "notes": ["The remaining notes are on the crystal's structure and ground state.", "The gap in r²SCAN is typically 20 to 30% too narrow, by our tests."], "caution": "Some of these results are doubtful; see the notes after them.", "structure": {"cell": {"a": 8.401, "b": 8.631, "c": 5.279}, "sites": [["Ca", "4b", 0.25, 0.0184, 0], ["Ga", "8c", 0.0525, 0.1807, 0.4501], ["O", "4a", 0, 0, 0.2836], ["O", "4b", 0.25, 0.2362, 0.323], ["O", "8c", 0.0662, 0.1675, 0.7941]], "relaxed_in": "r²SCAN", "starting_structure": "a calculated one from the Open Quantum Materials Database"}, "values": {"bulk_modulus_GPa": null, "shear_modulus_GPa": null, "young_modulus_GPa": null, "poisson_ratio": null, "elastically_stable": null, "elastic_constants_GPa": null, "density_g_per_cm3": 4.23}, "ground_state": {"method": "r²SCAN", "program": "dft", "energy_above_hull_meV_per_atom": 53, "magnetic_order": "none"}, "notes_on_the_results": {"notes": ["A strain of about 1% moves atoms by up to 0.46 Å, and that cell ends about 6 meV per atom below the relaxed crystal. So the crystal is unstable, or only a small barrier keeps it from a lower structure, and there are no reliable elastic constants. Atoms of the site O3, counting that element's sites in the structure's order, move furthest, one of them roughly along [110], under the strain ε₂ = −1%, ε₅ = +1.5% (x along a and y in the plane of a and b).", "A linear fit to the stresses all the same gives, in GPa, C₁₁ = 136, C₁₂ = 39.2, C₁₃ = 34.1, C₂₂ = 104, C₂₃ = 45.4, C₃₃ = 196, C₄₄ = 27.5, C₅₅ = −36.8, C₆₆ = 34.9 (atoms relaxed under strains of about 1%, x along a and y in the plane of a and b). By those the crystal would be mechanically unstable, but such a fit can't show that it is. These numbers may be far off, and don't count as results.", "That fit includes the lower structure's stress, so its numbers aren't this crystal's.", "The remaining notes are on the crystal's structure and ground state.", "The crystal lies 53 meV per atom above another structure of this formula, a measured one (COD 2002270) in space group Pna2_1."]}, "run_times": {"this_property": ["r²SCAN relaxation in a fixed cell for the elastic constants, 6 runs (14 atoms, 108 k-points): from 16 s (5 steps) to 26 s (8 steps) on 16 vCPUs (AMD EPYC), summing to 2.0 min."]}}